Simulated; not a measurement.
{"formula": "AlPO4", "space_group": "P6_222", "property": "band gap", "method": {"name": "HSE06, without phonons or spin–orbit coupling, but for the values that name the coupling", "program": "dft"}, "notes": ["The remaining notes are on the crystal's structure and ground state.", "A real form can lie above another if it is made at high pressure or temperature. DFT can also misrank two forms, as r²SCAN puts rutile above anatase, and hcp Co above bcc."], "caution": "The crystal's structure or ground state is in some doubt; see the notes after the results.", "structure": {"cell": {"a": 5.123, "c": 11.266}, "sites": [["Al", "3c", 0.5, 0, 0], ["P", "3d", 0.5, 0, 0.5], ["O", "12k", 0.1939, 0.4202, 0.2441]], "relaxed_in": "r²SCAN", "starting_structure": "a measured one from the Crystallography Open Database"}, "values": {"band_gap_eV": 7.42, "gap_type": "indirect, but nearly direct", "valence_top_at": "M", "conduction_bottom_at": "Γ", "least_direct_gap_eV": 7.44, "least_direct_gap_at": "Γ", "band_gap_with_spin_orbit_eV": 7.41}, "measured": ["Measured on AlPO4 (phase not stated): optical gap 8.1 eV."], "ground_state": {"method": "r²SCAN", "program": "dft", "energy_above_hull_meV_per_atom": 13, "band_gap_eV": 6.23, "magnetic_order": "none"}, "notes_on_the_results": {"notes": ["The gap with spin–orbit coupling is HSE06's, less the 0.01 eV that the coupling takes from the gap in r²SCAN on this structure.", "The remaining notes are on the crystal's structure and ground state.", "Its volume ends 5% larger than in the measured structure from which it began, which is beyond the usual error.", "The crystal lies 13 meV per atom above another structure of this formula, a measured one (COD 9010367) in space group P3_121."], "on_the_method": {"known_error": "In our tests on 19 crystals other than halides to which it gave over 6 eV, HSE06 missed the measured gap, mostly an edge of absorption, by 0.65 eV on average, and was usually too narrow."}}, "run_times": {"this_property": ["HSE06 single point with band energies (18 atoms, 32 k-points, bands at 2 k-points): 23 s on 16 vCPUs (AMD EPYC).", "r²SCAN+SOC single point with band energies (18 atoms, 50 k-points, with a search for the band edges): 67 s on 16 vCPUs (AMD EPYC).", "Together these used 24 vCPU-minutes.", "Of these, the runs added for a study of the band edges with spin–orbit coupling used 18 vCPU-minutes."]}}